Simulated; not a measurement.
{"formula": "Fe(SO4)2", "space_group": "C2/m", "property": "magnetocrystalline anisotropy and orbital moments", "method": {"name": "r²SCAN with spin–orbit coupling, in the projected form, by second variation", "program": "dft", "known_error": "Our tests hardly cover such a crystal, and so don't give its error. r²SCAN has no unique form for spins that can tilt. On 60 random magnets with small cells, in the DFT code but with older PAW data and coarser k-meshes, the spin–orbit part in its multicollinear form, which we trust less, differed from the projected form's by a median of 21%, and had the other sign for 6. In the projected form, second variation came within 10% of self-consistent runs for 56 of the 58 of those that had both."}, "notes": ["None of the insulators with first-row d³ or high-spin d⁵ ions that we set against measurement had a measured anisotropy over 0.3 meV per magnetic atom. Where the calculated one was larger, PBE and r²SCAN have differed by as much as a factor of two or three.", "The anisotropy is for 0 K, and includes the dipolar energy. We haven't tested the orbital moments against measurements.", "An element's sites are numbered as they come in the structure.", "The remaining notes are on the crystal's structure and ground state.", "In our tests on oxides, the gap in r²SCAN with a U missed measured ones by 0.5 eV on average, and was about as often too wide as too narrow.", "r²SCAN+U+rVV10 can choose the wrong magnetic order, or give one to a crystal that really has none."], "caution": "Some of these results are doubtful; see the notes after them.", "structure": {"cell": {"a": 9.191, "b": 6.62, "c": 4.612, "beta": 96.75}, "sites": [["Fe", "2a", 0, 0, 0], ["S", "4i", 0.2014, 0, 0.6581], ["O", "4i", 0.1661, 0, 0.3399], ["O", "4i", 0.3541, 0, 0.7504], ["O", "8j", 0.118, 0.1727, 0.7894]], "relaxed_in": "r²SCAN+U+rVV10 (U = 2.5 eV on Fe)", "starting_structure": "a calculated one from the Alexandria database"}, "values": {"anisotropy_constant_MJ_per_m3": 0.89, "anisotropy_energy_meV_per_magnetic_atom": 0.78, "easy_axis": "[0.47 0 1]", "hard_axis": "[−0.55 0 1]", "direction_is_clear_of_the_known_error": null, "orbital_moments_μB": {"spins along [0.47 0 1]": {"Fe": 0.008}, "spins along b": {"Fe": 0.019}}}, "ground_state": {"method": "r²SCAN+U+rVV10", "program": "dft", "energy_above_hull_meV_per_atom": 153, "magnetic_order": "antiferromagnetic"}, "notes_on_the_results": {"notes": ["In the calculated order, spins are opposed in all of the Fe–Fe pairs at 4.61 Å and in all at 5.66 Å. The real crystal's pattern can be another.", "These values may be far off, even in sign, since it is an insulator whose Fe has 4 of one spin's d orbitals, and none of the other's, over 80% full.", "Spin–orbit coupling is added to the collinear state by second variation. In r²SCAN the spin moments within atomic spheres are Fe ±3.33, O1 ±0.06 μB. This calculation leaves out the U, so its moments and gap differ from the ground state's. Without spin–orbit coupling, and on a rough k-mesh, the gap is about 1.0 eV.", "The easiest direction comes out as [0.47 0 1]. Spins along b cost 0.78 meV per magnetic atom more, and along [−0.55 0 1], the hardest, 0.83. The barrier between the first two is K = 0.89 MJ/m³.", "In meV per magnetic atom, the energy along b less that along [0.47 0 1] is made of +0.78 from spin–orbit coupling in second variation and +0.00 from the dipolar fields between the atoms (without a sample's shape). Half the change in each element's spin–orbit energy is Fe +0.82, S +0.00, O −0.04. That splits what two elements cause together equally between them, and would add up to the first part if second order were exact.", "Orbital moments are means over a site's atoms, projected on orthogonalised (Löwdin) atomic orbitals, in second variation, and positive where parallel to the atom's spin.", "The dipolar part is summed over the spin density of the run without spin–orbit coupling. It leaves out each atom's field on itself, taking an atom to be all the points that lie nearest to it.", "In its projected form, r²SCAN sees the spin density only along the direction that is being tested, so a tilt of the spins away from that direction has no exchange field.", "The finest k-mesh has 480 points, with a smearing of 0.05 eV. The directions are compared by their free energies at that smearing. The PAW data and the cutoff, of 594 eV, are the defaults of the DFT code.", "The remaining notes are on the crystal's structure and ground state.", "The crystal's relaxation moved far from the starting structure."]}, "run_times": {"this_property": ["r²SCAN single point (22 atoms, 60 k-points, spin-polarised): 27 s on 4 vCPUs (Intel Xeon).", "NumPy and SciPy, dipolar sum over the spin density: 16 s on 4 vCPUs (Intel Xeon).", "r²SCAN single point with force-theorem magnetic anisotropy, continued from the converged state (22 atoms, 60 k-points, 480-point k-mesh for the non-self-consistent bands, spin-polarised): 5.7 min on 4 vCPUs (Intel Xeon).", "Together these used 26 vCPU-minutes."]}}